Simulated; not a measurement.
{"formula": "C18H12Lu2O14", "space_group": "P-1", "property": "point defect", "of": {"defect": "S on O's site", "site": ["O", "2i", 0.2471, 0.9887, 0.6062]}, "method": {"name": "HSE06 supercell at one k-point, with the atoms held where r²SCAN+rVV10 left them after a search in PBEsol, and corrected for its size", "program": "VASP 6.6.1, with our DFT code for the band gap and the permittivities, and pydefect 0.10.1 for the correction"}, "notes": ["An electron that might trap itself beside it wasn't sought. Only the nearest neighbours are listed, so longer bonds may be left out.", "The remaining notes are on the crystal's structure and ground state.", "The gap in r²SCAN+rVV10 is typically 20 to 30% too narrow, by our tests."], "caution": "Some of these results are doubtful; see the notes after them.", "values": {"host_band_gap_eV": 4.33, "stable_charges": [1, 0], "transition_levels": [{"charges": "+1/0", "above_valence_band_eV": 0.72, "below_conduction_band_eV": 3.6}]}, "structure": {"cell": {"a": 6.957, "b": 7.426, "c": 10.077, "alpha": 74.88, "beta": 71.67, "gamma": 87.99}, "sites": [["Lu", "2i", 0.1886, 0.2836, 0.4863], ["H", "2i", 0.228, 0.4101, 0.1489], ["H", "2i", 0.182, 0.8046, 0.0889], ["H", "2i", 0.3398, 0.3887, 0.8959], ["H", "2i", 0.276, 0.6606, 0.332], ["H", "2i", 0.4314, 0.8085, 0.8497], ["H", "2i", 0.4937, 0.5859, 0.333], ["C", "2i", 0.0639, 0.4905, 0.8565], ["C", "2i", 0.126, 0.4659, 0.7077], ["C", "2i", 0.1281, 0.4477, 0.0839], ["C", "2i", 0.1913, 0.4373, 0.9415], ["C", "2i", 0.212, 0.9886, 0.2794], ["C", "2i", 0.3222, 0.8888, 0.0496], ["C", "2i", 0.3602, 0.997, 0.1339], ["C", "2i", 0.4176, 0.9285, 0.5575], ["C", "2i", 0.4613, 0.8909, 0.9161], ["O", "2i", 0.0317, 0.5374, 0.6193], ["O", "2i", 0.1117, 0.8344, 0.3485], ["O", "2i", 0.198, 0.1291, 0.3273], ["O", "2i", 0.2471, 0.9887, 0.6062], ["O", "2i", 0.2672, 0.357, 0.6723], ["O", "2i", 0.3583, 0.5502, 0.3346], ["O", "2i", 0.4707, 0.7638, 0.5921]], "relaxed_in": "r²SCAN+rVV10", "starting_structure": "a measured one from the Crystallography Open Database"}, "ground_state": {"method": "r²SCAN+rVV10", "program": "our DFT code", "energy_above_hull_meV_per_atom": 130, "magnetic_order": "none"}, "notes_on_the_results": {"notes": ["Charges from +2 to −2 were calculated, in a supercell of 92 atoms whose images lie 10.0 Å apart. There, at one mean-value k-point, away from Γ, VASP relaxed 17 defect structures with PBEsol, and then, with r²SCAN+rVV10, the best at each charge that the defect held. A relaxation stops, often at its first step in the second functional, once it is predicted to gain under 4 meV more in the first or 8 meV in the second, and that gain is counted. One that runs out of steps may have up to 50 meV left. The size correction (after Kumagai and Oba) uses a static permittivity of 4.1 to 5.9 by axis. Of three sites it is on the one that is lowest at a charge of 0, by 0.58 and 0.67 eV in PBEsol. Its other charges were started only there, and on another site its levels may differ. Of the seven sites that O has, only three were calculated.", "VASP then ran HSE06 on two of the defect's structures and on the perfect cell, with the atoms held. Those are the states that were stable in r²SCAN or might become so, and the hybrid hasn't tested any other charge. The valence-band top is the perfect cell's highest level, moved by r²SCAN's step from its k-point to the true top, and the gap of 4.3 eV is HSE06's by our DFT code.", "As the Fermi level rises through the gap, the defect's charge goes from +1 to 0. (+1/0) lies 0.72 eV above the valence-band top and 3.60 eV below the conduction-band bottom. No negative state was found to be stable in the gap.", "Counting from the valence-band top, the study from r²SCAN+rVV10's energies, in the same gap, has (+1/0) at 0.81 eV.", "At a charge of 0, it has 1 C at 1.65 Å, where O had 1 C at 1.25 Å, and lies 0.7 Å off the site. At a charge of +1, with one unpaired electron and 73% of the atoms' spin on one S, it has 1 C at 1.69 Å, where O had 1 C at 1.25 Å, and lies 1.0 Å off the site.", "In the study in r²SCAN, the last hole at a charge of +1 is bound hardly more deeply, if at all, than one that traps itself in the perfect crystal, which gains 1.21 eV with its self-interaction avoided. So it may belong or pass to the host, and that charge may not be stable. HSE06 often makes so wide a gap too narrow, by a few tenths of an eV or, in the widest, by over 2 eV, so levels may lie further from one edge or both than is given, and one just inside the true gap may be missed."], "on_the_method": {"known_error": "This sort of defect wasn't checked systematically, but donors' levels deeper than 0.1 eV were 0.3 eV from measured ones on average, and anion vacancies' 0.5 eV."}}, "run_times": {"this_property": ["Our DFT code, r²SCAN single point, 2 runs (46 atoms): 8 s (24 k-points) and 24 s (100 k-points) on 16 vCPUs (AMD EPYC).", "Our DFT code, r²SCAN single point with band energies, 3 runs (46 atoms, 24 k-points): from 16 s (bands at 15 k-points) to 28 s (bands at 108 k-points) on 16 vCPUs, summing to 61 s.", "Our DFT code, HSE06 single point with band energies (46 atoms, 12 k-points, bands at 3 k-points): 2.6 min on 16 vCPUs (AMD EPYC).", "Our DFT code, r²SCAN single point with band energies (46 atoms, 48 k-points, bands at 4 k-points): 8 s on 16 vCPUs (AMD EPYC).", "Our DFT code, r²SCAN DFPT Γ-point phonons, permittivity and Born charges with their ground state (46 atoms, 24 k-points, further k-points of its own for the field's response): 4.3 min on 16 vCPUs (Intel Xeon).", "pydefect, finite-size charge corrections, 15 runs: 1 to 4 s each on 4 vCPUs, summing to 34 s.", "Its runs, timed or not, include those on the perfect crystal, and the semilocal search for the defect's structures."]}}